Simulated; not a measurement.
{"formula": "Ni2CoV3(PO4)6", "space_group": "P1", "property": "magnetic ground state among collinear orders", "method": {"name": "r²SCAN+U (U = 2.4 eV on Ni, 2.3 eV on Co and 1 eV on V)", "program": "dft", "known_error": "On oxides and halides with a U in our tests, it told rightly whether a magnet has a net moment or is an antiferromagnet in 158 of 184, missed measured ordered moments by 0.3 μB on average, and gave an order to 10 of 11 that really have none. Its competing phases and elements may have used any of our builds. Put on one zero, their energies agreed within 0.13 meV per atom in nine of ten, but about one magnetic run in fifty ended in another state."}, "notes": ["The moments are spins alone, and a site's is that within a sphere whose radius is about 0.4 of its atom's shortest bond.", "A label such as Ni1 counts that element's sites, in the structure's order.", "In our tests on oxides, the gap in r²SCAN with a U missed measured ones by 0.5 eV on average, and was about as often too wide as too narrow.", "With a U, an order of the d orbitals can distort a crystal far more than it really does."], "caution": "Some of these results are doubtful; see the notes after them.", "structure": {"cell": {"a": 8.324, "b": 8.331, "c": 8.331, "alpha": 61.52, "beta": 61.56, "gamma": 61.49}, "sites": [["Ni", "1a", 0, 0, 0], ["Ni", "1a", 0.4988, 0.4998, 0.5005], ["Co", "1a", 0.858, 0.8622, 0.8628], ["V", "1a", 0.1429, 0.1434, 0.1429], ["V", "1a", 0.3565, 0.3569, 0.3582], ["V", "1a", 0.6447, 0.6456, 0.6447], ["P", "1a", 0.0467, 0.4572, 0.7543], ["P", "1a", 0.2531, 0.9576, 0.5434], ["P", "1a", 0.4565, 0.7532, 0.0481], ["P", "1a", 0.5424, 0.2553, 0.9577], ["P", "1a", 0.7541, 0.0462, 0.4562], ["P", "1a", 0.9562, 0.5428, 0.2551], ["O", "1a", 0.0206, 0.6112, 0.8143], ["O", "1a", 0.0571, 0.2568, 0.9154], ["O", "1a", 0.0968, 0.96, 0.736], ["O", "1a", 0.1105, 0.4829, 0.3416], ["O", "1a", 0.186, 0.9985, 0.3804], ["O", "1a", 0.2464, 0.4276, 0.5919], ["O", "1a", 0.2566, 0.9149, 0.0572], ["O", "1a", 0.3404, 0.1112, 0.4836], ["O", "1a", 0.3808, 0.1869, 0.9975], ["O", "1a", 0.4133, 0.7575, 0.5577], ["O", "1a", 0.4274, 0.5907, 0.2474], ["O", "1a", 0.4822, 0.3414, 0.1121], ["O", "1a", 0.5001, 0.6891, 0.8809], ["O", "1a", 0.556, 0.4157, 0.7579], ["O", "1a", 0.591, 0.2454, 0.4291], ["O", "1a", 0.6096, 0.8137, 0.024], ["O", "1a", 0.6888, 0.8798, 0.4986], ["O", "1a", 0.7362, 0.1, 0.9586], ["O", "1a", 0.7564, 0.5563, 0.4157], ["O", "1a", 0.8159, 0.0178, 0.6101], ["O", "1a", 0.8802, 0.4995, 0.6895], ["O", "1a", 0.9148, 0.0567, 0.2562], ["O", "1a", 0.9566, 0.7368, 0.1002], ["O", "1a", 0.9967, 0.3813, 0.1865]], "relaxed_in": "r²SCAN+U (U = 2.4 eV on Ni, 2.3 eV on Co and 1 eV on V)", "starting_structure": "a calculated one from the Materials Project"}, "values": {"magnetic_order": "ferrimagnetic", "kind_of_order_is_decided_in_this_method": false, "net_moment_μB_per_formula_unit": 4.0, "magnetisation_T": 0.11, "site_moments_μB": {"Ni1": -1.76, "Ni2": 1.77, "Co": 2.59, "V3": 0.82, "V2": 0.81, "V1": -0.84}, "list_of_orders": [{"order": "the ground state's order (spins opposed in all of the Co–Ni1 pairs at 2.80 Å, all of the V1–V2 pairs at 4.32 Å, none of the Co–V3 pairs at 4.36 Å and none of the Co–Ni2 pairs at 4.94 Å)", "energy_meV_per_magnetic_atom": -3.9}, {"order": "spins opposed in all of the Co–Ni1 pairs at 2.80 Å, all of the V1–V2 pairs at 4.32 Å, all of the Co–V3 pairs at 4.36 Å and half of the Co–Ni2 pairs at 4.94 Å", "energy_meV_per_magnetic_atom": -3.8}, {"order": "spins opposed in none of the Co–Ni1 pairs at 2.80 Å, all of the V1–V2 pairs at 4.32 Å, all of the Co–V3 pairs at 4.36 Å and half of the Co–Ni2 pairs at 4.94 Å", "energy_meV_per_magnetic_atom": -3.6}, {"order": "Co opposed to Ni and V (spins opposed in all of the Co–Ni1 pairs at 2.80 Å, none of the V1–V2 pairs at 4.32 Å, all of the Co–V3 pairs at 4.36 Å and all of the Co–Ni2 pairs at 4.94 Å)", "energy_meV_per_magnetic_atom": -0.8}, {"order": "parallel spins", "energy_meV_per_magnetic_atom": 0}, {"order": "Co and V opposed to Ni (spins opposed in all of the Co–Ni1 pairs at 2.80 Å, none of the V1–V2 pairs at 4.32 Å, none of the Co–V3 pairs at 4.36 Å and all of the Co–Ni2 pairs at 4.94 Å)", "energy_meV_per_magnetic_atom": 2.9}, {"order": "Ni and Co opposed to V (spins opposed in none of the Co–Ni1 pairs at 2.80 Å, none of the V1–V2 pairs at 4.32 Å, all of the Co–V3 pairs at 4.36 Å and none of the Co–Ni2 pairs at 4.94 Å)", "energy_meV_per_magnetic_atom": 3.0}]}, "ground_state": {"method": "r²SCAN+U", "program": "dft", "energy_above_hull_meV_per_atom": 37}, "notes_on_the_results": {"notes": ["By their coarse meshes of k-points, the list's energies can be several meV off.", "The crystal's structure is within 0.1 Å of space group R3.", "The crystal's relaxation began in space group R3 with 36 atoms in the primitive cell, and didn't keep that symmetry.", "The magnetic order is undecided, since the lowest states are too close to rank with confidence. One of them has opposed spins and no net moment, and the values are for another. Spins are opposed in all of the Co–Ni1 pairs at 2.80 Å and in none of the Ni2–V2 pairs at 2.87 Å.", "This is the lowest state found from 65 collinear starts. The list's distances and energies, per Ni or Co or V atom, are from rougher runs with fewer k-points, on the structure relaxed from parallel spins. With the two compared states relaxed and with the full k-points, this state lies 4.1 meV per Ni or Co or V atom below parallel spins. The list leaves out further states, from −3.5 up.", "The electrons with a U may settle in several states, and this is the lowest that a search found in this cell. The orbitals with a U have less symmetry than the starting structure, and the atoms were free to follow. A run that starts from free atoms' orbitals, with high parallel spins, ends instead in a metal. That lies 31 meV per atom above the lowest state that a search of the orbitals finds, with both on a starting guess that a learned potential had relaxed and DFT hadn't."]}}